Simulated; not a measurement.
{"formula": "Zn4TeSe3", "space_group": "P-43m", "property": "Bader charges", "method": {"name": "r²SCAN+rVV10, with Bader's analysis of the density", "program": "our DFT code", "known_error": "In our tests on over 100 crystals, our DFT code's and VASP's mean charges of an element differed by 0.01 e in the median, and by about 0.3 e at most, in perchlorates, where our DFT code's match a calculation with all the electrons."}, "notes": ["A Bader charge is not an oxidation state: in a salt it's usually smaller, and in an alloy it also counts how the atoms share the space.", "Our own script averages the atoms' charges, and gives any maximum of the density on a bond between two like atoms of a non-metal or metalloid to those atoms.", "The values leave out spin–orbit coupling.", "The remaining notes are on the crystal's structure and ground state.", "The gap in r²SCAN+rVV10 is typically 20 to 30% too narrow, by our tests.", "With spin–orbit coupling a gap in r²SCAN+rVV10 is usually too narrow, so it needn't be nearer the real one than the gap without."], "structure": {"cell": {"a": 5.754}, "sites": [["Zn", "4e", 0.2591, 0.2591, 0.2591], ["Te", "1a", 0, 0, 0], ["Se", "3c", 0, 0.5, 0.5]], "relaxed_in": "r²SCAN+rVV10", "starting_structure": "an ordered model of a disordered alloy, made by putting other elements into a structure from the Materials Project or the Crystallography Open Database and relaxing it with the learned potential PET-OMat"}, "values": {"mean_charges_e": {"Zn": 0.77, "Te": -0.59, "Se": -0.83}, "mean_basin_volumes_Å3": {"Zn": 15.1, "Te": 37.2, "Se": 31.0}}, "ground_state": {"method": "r²SCAN+rVV10", "program": "our DFT code", "energy_above_hull_meV_per_atom": 20, "magnetic_order": "none"}, "run_times": {"this_property": ["Our DFT code, r²SCAN+rVV10 single point with Bader charges (8 atoms, 256 k-points): 14 s on 4 vCPUs (AMD EPYC)."]}}